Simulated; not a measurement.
{"formula": "MgZnS2", "space_group": "R3m", "property": "spin–orbit splittings at the band edges", "method": {"name": "r²SCAN with spin–orbit coupling", "program": "dft", "known_error": "In our tests on 11 semiconductors with no atom heavier than tellurium, r²SCAN's split-off energies were typically 5% under the measured ones (in Carrier and Wei, arXiv:cond-mat/0403409), while its gaps are usually too narrow, and its spin splittings have had only one test against measurement (Sakano et al., arXiv:1205.3005)."}, "notes": ["The bands, and so the gap, were made self-consistent with spin–orbit coupling, with no atom moved.", "The remaining notes are on the crystal's structure and ground state.", "The gap in r²SCAN is typically 20 to 30% too narrow, by our tests."], "structure": {"cell": {"a": 3.904, "c": 19.182}, "sites": [["Mg", "3a", 0, 0, 0], ["Zn", "3a", 0, 0, 0.4997], ["S", "3a", 0, 0, 0.378], ["S", "3a", 0, 0, 0.8721]], "relaxed_in": "r²SCAN", "starting_structure": "a calculated one from the Alexandria database"}, "values": {"r²SCAN_gap_without_the_coupling_eV": 3.03, "r²SCAN_gap_with_the_coupling_eV": 3.01, "valence_top_at": "Γ", "conduction_bottom_at": "Γ", "valence_split_off_energy_eV": 0.063, "valence_spin_splitting_meV": 0, "valence_spin_splitting_coefficient_α_eV_Å": "under 0.05", "conduction_spin_splitting_meV": 0, "conduction_spin_splitting_coefficient_α_eV_Å": "under 0.05"}, "ground_state": {"method": "r²SCAN", "program": "dft", "energy_above_hull_meV_per_atom": 34, "magnetic_order": "none"}, "notes_on_the_results": {"notes": ["Without the coupling, the valence edge at Γ has three levels within 66 meV. With it, the second pair of levels there lies 24 meV lower than the first, and the third 101 meV lower. That fits one threefold level which the crystal field has split, with a split-off energy of 63 meV, though the levels' orbitals weren't examined.", "Without the coupling, the conduction edge isn't a threefold level that lies clear of the other bands, so it gets no split-off energy.", "Spins at the valence edge: the band's two branches lie within 1 meV of each other. Near Γ they have no splitting that is linear in k, or one with a coefficient under 0.05 eV Å. The fit gives about 0.005, which is too small to be resolved here.", "Spins at the conduction edge: the band's two branches lie within 1 meV of each other. Near Γ they have no splitting that is linear in k, or one with a coefficient under 0.05 eV Å. The fit gives about 0.007, which is too small to be resolved here."]}, "run_times": {"this_property": ["r²SCAN+SOC single point with band energies (4 atoms, 108 k-points, with a search for the band edges over many further k-points): 13 s on 4 vCPUs (AMD EPYC)."]}}